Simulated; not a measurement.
{"formula": "ZrNi4Sn", "space_group": "F-43m", "property": "Raman spectrum", "method": {"name": "harmonic modes at Γ, from force constants by displacements in r²SCAN", "program": "The DFT code, with our own scripts for the modes and their symmetries", "known_error": "In our tests on 8 metals, half of 23 measured Raman lines were met within 2.1%, but three were 13 to 15% off."}, "notes": ["The lines' areas aren't calculated.", "Scattering by magnons is left out.", "The k-points can move a metal's low modes far: in our tests a denser mesh raised one by half in one metal, and made a large imaginary one real in another.", "The values leave out spin–orbit coupling."], "caution": "Some of these results are doubtful; see the notes after them.", "structure": {"cell": {"a": 6.87}, "sites": [["Zr", "4a", 0, 0, 0], ["Ni", "16e", 0.6252, 0.6252, 0.6252], ["Sn", "4c", 0.25, 0.25, 0.25]], "relaxed_in": "r²SCAN", "starting_structure": "a calculated one from the Materials Project"}, "values": {"lines_allowed_by_symmetry": 5, "strongest_line_cm-1": null, "strongest_line_percent_of_area": null, "strongest_line_efficiency_1e-9_per_cm_per_sr": null, "total_efficiency_1e-9_per_cm_per_sr": null, "lines": [{"frequency_cm-1": 120, "symmetry": "T2", "kinetic_energy_and_motion": "Ni 48%, Sn 37%, Zr 15%"}, {"frequency_cm-1": 175, "symmetry": "T2", "kinetic_energy_and_motion": "Zr 64%, Sn 35%"}, {"frequency_cm-1": 228, "symmetry": "E", "kinetic_energy_and_motion": "Ni 100%"}, {"frequency_cm-1": 272, "symmetry": "T2", "kinetic_energy_and_motion": "Ni 99%"}, {"frequency_cm-1": 347, "symmetry": "A1", "kinetic_energy_and_motion": "Ni 100%"}], "optical_modes_by_where_symmetry_allows_them": {"Raman": "A1 + E", "Raman and infrared": "3T2", "neither Raman nor infrared": "T1"}}, "ground_state": {"method": "r²SCAN", "program": "dft", "energy_above_hull_meV_per_atom": 29, "magnetic_order": "ferromagnetic"}, "notes_on_the_results": {"notes": ["In r²SCAN the crystal has no gap, so any laser would be in resonance.", "A separate calculation of its harmonic spectrum, by frozen waves, found no imaginary mode at its own wavevectors.", "The remaining notes are on the crystal's structure and ground state.", "DFT often gives a metal weak moments that the real one lacks, so this one's may not be real."]}, "run_times": {"this_property": ["r²SCAN finite-difference Γ-point phonons with their ground state (6 atoms, 10×10×10 k-mesh, spin-polarised): 2.7 min on 16 vCPUs (AMD EPYC)."]}}